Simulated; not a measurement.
{"formula": "MgZnSe2", "space_group": "P-4m2", "property": "a dopant's or impurity's charge states, levels and formation energy", "of": {"defect": "interstitial Cl"}, "series": ["Guests between the atoms in MgZnSe2 (P-4m2)", "Cl between the atoms in different crystals"], "results": {"r²SCAN+rVV10": {"method": {"name": "r²SCAN+rVV10 supercell at one k-point, searched from several starting structures in PBEsol, corrected for its size, and set against HSE06's band edges, with the energies of the states that are stable or nearly so from a larger supercell of 96 atoms", "program": "VASP 6.6.1 for the supercells and the alignment of the band edges, and our DFT code for the host's permittivities, gap in HSE06 and competing phases, with our own scripts for the search, the relaxations and the size correction", "known_error": "As it's run here, against 10 measured levels of interstitials (all in Si or Ge), this method was 0.08 eV off on average, or 7% of the gap (18% at worst), where guessing mid-gap is 27% off. Any that it didn't find in the gap (2) count as at its edge. That passed our mark. The tests of the method as it's run here weren't blind: the calculation, and our rules for which values count, were refined after results on those cases had been seen, though nothing was fitted to them. Formation energies were checked only for 8 interstitial 3d metals in Si, and were 0.43 eV (16%) from measured ones on average, and mostly too low.", "formation_energies": "They are VASP's, all lowered by 0.06 eV, which is our DFT code's difference from it on single points at a charge of +1, each with its own elements. That is because VASP's PAW files here are lighter."}, "values": {"host_band_gap_in_HSE06_eV": 2.94, "stable_charges": [1, 0, -1], "further_charges_may_be_stable": true, "transition_levels": [{"charges": "+1/0", "rests_on": "the carrier's orbital in the distorted cell without it, which avoids self-interaction", "above_valence_band_eV": 1.49, "below_conduction_band_eV": 1.45, "kind": "electron localised at the defect"}, {"charges": "0/-1", "rests_on": "the carrier's orbital in the distorted cell without it, which avoids self-interaction", "above_valence_band_eV": 1.58, "below_conduction_band_eV": 1.37}], "formation_energy_with_fermi_level_at_valence_band_top_eV": {"+2": 1.17, "+1": 1.01, "0": 2.5, "-1": 4.08}, "formation_energy_with_fermi_level_in_mid_gap_eV": null, "growth_for_these_energies": {"favours_the_defect": "most", "chemical_potentials_from_elements_at_0_K_eV": {"Cl": -1.9}, "in_equilibrium_with": ["the phases into which the crystal would decompose, in its place", "solid MgSe₂ from the Materials Project", "solid MgSe from the Materials Project", "solid MgCl₂ from the Materials Project"]}, "unpaired_electrons": {"+1": 0, "0": 1, "-1": 0}}, "bader_charges": {"method": "Bader's partition of r²SCAN+rVV10's density in our DFT code, on VASP's structures and spins, in units of e. They are usually much smaller than formal charges.", "by_the_cell's_charge": {"+1": {"guest": -0.83, "nearest_neighbours": [{"element": "Mg", "count": 2, "mean_charge": 1.67, "in_the_perfect_crystal": 1.65}, {"element": "Zn", "count": 1, "mean_charge": 0.88, "in_the_perfect_crystal": 0.85}, {"element": "Se", "count": 1, "mean_charge": -0.58, "in_the_perfect_crystal": -1.25}]}, "−1": {"guest": -0.86, "nearest_neighbours": [{"element": "Mg", "count": 2, "mean_charge": 1.66, "in_the_perfect_crystal": 1.64}, {"element": "Zn", "count": 2, "mean_charge": 0.91, "in_the_perfect_crystal": 0.85}]}}}, "second_code": {"method": "Our DFT code repeated the stable states in r²SCAN+rVV10 as single points on VASP's structures and spins, with its own PAW files and its own energies of the elements. It then searched each for a lower electronic state, with the spin free and the atoms held. The structures, the band edges, any change in a larger supercell and any hydrogen-like estimate are taken from the first calculation, so those aren't checked. For a localised carrier only the closed shell at its structure was repeated, since its energy is taken from that.", "levels_above_valence_band": {"(+1/0)": {"VASP_eV": 1.49, "dft_eV": 1.5, "difference_as_percent_of_the_gap": 0.2}, "(0/−1)": {"VASP_eV": 1.58, "dft_eV": 1.6, "difference_as_percent_of_the_gap": 0.9}}, "search_by_charge": {"+1": "It found no state more than 0.05 eV lower.", "−1": "It found no state more than 0.05 eV lower."}}}, "HSE06": {"method": {"name": "HSE06 supercell at one k-point, with the atoms relaxed from where r²SCAN+rVV10 left them after a search in PBEsol, and corrected for its size, with r²SCAN+rVV10's changes of energy in a larger supercell of 96 atoms", "program": "Our DFT code, after the semilocal runs in VASP 6.6.1, with our own scripts for the search, the relaxations and the size correction", "known_error": "As it's run here, against 9 measured levels of interstitials (all in Si or Ge), this method was 0.13 eV off on average, or 12% of the gap (28% at worst), where guessing mid-gap is 26% off. Any that it didn't find in the gap (2) count as at its edge. That missed our pass mark, since it lacked over a fifth of the levels. It gave no value for 1 more. The tests of the method as it's run here weren't blind: the calculation, and our rules for which values count, were refined after results on those cases had been seen, though nothing was fitted to them."}, "values": {"host_band_gap_eV": 2.94, "stable_charges": [1, -1], "further_charges_may_be_stable": true, "transition_levels": [{"charges": "+1/-1", "above_valence_band_eV": 1.61, "below_conduction_band_eV": 1.33}]}}, "DD-RSH-CAM": {"method": {"name": "DD-RSH-CAM supercell at one k-point, with the atoms relaxed from where r²SCAN+rVV10 left them after a search in PBEsol, and corrected for its size, with r²SCAN+rVV10's changes of energy in a larger supercell of 96 atoms", "program": "Our DFT code, after the semilocal runs in VASP 6.6.1, with our own scripts for the search, the relaxations and the size correction", "known_error": "As it's run here, against 9 measured levels of interstitials (all in Si or Ge), this method was 0.23 eV off on average, or 20% of the gap (54% at worst), and mostly too high, where guessing mid-gap is 26% off. Any that it didn't find in the gap (2) count as at its edge. That missed our pass mark, since it lacked over a fifth of the levels. It gave no value for 1 more. The tests of the method as it's run here weren't blind: the calculation, and our rules for which values count, were refined after results on those cases had been seen, though nothing was fitted to them."}, "values": {"host_band_gap_eV": 3.75, "stable_charges": [2, 1, -1], "further_charges_may_be_stable": true, "transition_levels": [{"charges": "+2/+1", "above_valence_band_eV": 0.13, "below_conduction_band_eV": 3.62}, {"charges": "+1/-1", "above_valence_band_eV": 1.95, "below_conduction_band_eV": 1.8}]}}}, "agreement": "The functionals r²SCAN+rVV10, HSE06 and DD-RSH-CAM agree that this defect can turn positive (a donor level) or negative (an acceptor level), but not on its charges: in r²SCAN+rVV10 it is stable at a charge of +1, 0 and −1; in HSE06 at +1 and −1; in DD-RSH-CAM at +2, +1 and −1. A level counts here however deep it is, and needn't dope the crystal. Further charges may be stable in each. The one level that can be compared is (+1/−1): HSE06 and DD-RSH-CAM put it 55% and 52% of the way up their gaps, and differ by 3% of the gap. These results aren't independent: the hybrids start from r²SCAN+rVV10's structures and spins, or from each other's, and try no other charge, and r²SCAN+rVV10 takes HSE06's band edges.", "explaining_quantities": {"about": "These are for the first supercell, and the charges that came out stable, except those whose energy is only an estimate. Each functional relaxes from the last one's structure, and stops once it's predicted to gain under 8 meV more (16 in r²SCAN, after its first step), so distances may be a few hundredths of an Å off its own minimum, or still the last one's. One k-point can split bonds that should be equal, by as much as 6% for a soft centre in a narrow gap, and so a splitting of that size doesn't show a real distortion. A guest's move off its site may be false too. Orbitals are Kohn–Sham ones at the supercell's one k-point, which misses the band edges, and count from that functional's own valence-band top with no correction for the cell's charge, so they aren't transition levels. The nearest atoms needn't all be bonded.", "host_band_edges_on_r²SCAN+rVV10's_structure_with_the_mean_potentials_aligned": {"r²SCAN+rVV10": {"valence_band_top_eV": 0.0, "conduction_band_bottom_eV": 2.42}, "HSE06": {"valence_band_top_eV": -0.35, "conduction_band_bottom_eV": 2.6}}, "host_static_permittivity_in_r²SCAN_principal_values": [7.8, 8.1, 8.1], "r²SCAN+rVV10": {"moments_and_shares": "within VASP's atomic spheres", "by_charge": {"+1": {"nearest_atoms_Å": {"Mg": [2.48, 2.48], "Zn": [2.57], "Se": [2.91]}, "largest_move_of_a_host_atom_Å": 2.23, "the_cell's_moment_μB": 0, "highest_filled_orbital": {"eV": -0.11, "percent_on_the_guest": 0}, "lowest_empty_orbital": {"eV": 2.6, "percent_on_the_guest": 7}}, "0": {"nearest_atoms_Å": {"Zn": [2.42], "Mg": [2.51, 2.53], "Se": [3.0]}, "largest_move_of_a_host_atom_Å": 2.01, "percent_of_the_trapped_carrier_on_the_guest": 8}, "-1": {"no_atom_moved_in_this_functional": true, "nearest_atoms_Å": {"Mg": [2.36, 2.36], "Zn": [2.52, 2.54]}, "largest_move_of_a_host_atom_Å": 0.24, "the_cell's_moment_μB": 0, "highest_filled_orbital": {"eV": 0.17, "percent_on_the_guest": 20}, "lowest_empty_orbital": {"eV": 3.45, "percent_on_the_guest": 0}}}}, "HSE06": {"moments_and_shares": "Hirshfeld's and Voronoi's, in our DFT code", "by_charge": {"+1": {"nearest_atoms_Å": {"Mg": [2.47, 2.47], "Zn": [2.57], "Se": [2.92]}, "largest_move_of_a_host_atom_Å": 2.25, "the_cell's_moment_μB": 0, "highest_filled_orbital": {"eV": -0.09, "percent_on_the_guest": 1}, "lowest_empty_orbital": {"eV": 3.4, "percent_on_the_guest": 7}}, "-1": {"nearest_atoms_Å": {"Mg": [2.35, 2.36], "Zn": [2.52, 2.53]}, "largest_move_of_a_host_atom_Å": 0.26, "the_cell's_moment_μB": 0, "highest_filled_orbital": {"eV": 0.13, "percent_on_the_guest": 15}, "lowest_empty_orbital": {"eV": 4.04, "percent_on_the_guest": 0}}}}, "DD-RSH-CAM": {"moments_and_shares": "Hirshfeld's and Voronoi's, in our DFT code", "by_charge": {"+2": {"nearest_atoms_Å": {"Mg": [2.41, 2.42], "Zn": [2.66], "Se": [3.12]}, "largest_move_of_a_host_atom_Å": 2.69, "the_cell's_moment_μB": 1, "moment_on_the_guest_μB": 0.03, "highest_filled_orbital": {"eV": -0.22, "percent_on_the_guest": 0}, "lowest_empty_orbital": {"eV": 1.71, "percent_on_the_guest": 3}}, "+1": {"nearest_atoms_Å": {"Mg": [2.46, 2.46], "Zn": [2.56], "Se": [2.9]}, "largest_move_of_a_host_atom_Å": 2.25, "the_cell's_moment_μB": 0, "highest_filled_orbital": {"eV": -0.04, "percent_on_the_guest": 1}, "lowest_empty_orbital": {"eV": 4.26, "percent_on_the_guest": 7}}, "-1": {"nearest_atoms_Å": {"Mg": [2.35, 2.35], "Zn": [2.51, 2.52]}, "largest_move_of_a_host_atom_Å": 0.26, "the_cell's_moment_μB": 0, "highest_filled_orbital": {"eV": 0.12, "percent_on_the_guest": 13}, "lowest_empty_orbital": {"eV": 4.86, "percent_on_the_guest": 0}}}}}, "structure": {"host": {"relaxed_in": "r²SCAN+rVV10", "relaxed_by": "our DFT code", "cell": {"a": 4.081, "c": 5.816}, "sites": [["Mg", "1a", 0, 0, 0], ["Zn", "1c", 0.5, 0.5, 0.5], ["Se", "2g", 0, 0.5, 0.2628]], "starting_structure": "an ordered model of a disordered alloy, made by putting other elements into a structure from the Materials Project or the Crystallography Open Database and relaxing it with the learned potential PET-OMat"}, "defect_in_r²SCAN+rVV10": {"supercell_vectors_Å": [[-4.081, -8.161, -5.816], [4.081, -8.161, 5.816], [-8.161, 4.081, 5.816]], "the_16_nearest_atoms_from_the_guest_by_charge_Å": {"+1": [["Mg", -0.79, 1.92, -1.34], ["Mg", -0.87, -1.94, -1.27], ["Zn", 1.74, -0.01, 1.89], ["Se", -2.91, -0.02, 0.0], ["Se", 3.53, 0.03, 0.3], ["Zn", -2.72, -0.03, 2.33], ["Se", 1.28, -2.05, -2.73], ["Se", 1.31, 2.0, -2.81], ["Se", 1.33, 2.05, 3.04], ["Se", 1.34, -2.07, 3.04], ["Se", -0.72, 3.93, 0.2], ["Se", -0.7, -3.98, 0.23], ["Mg", 3.31, -2.02, -1.19], ["Mg", 3.38, 2.0, -1.32], ["Zn", 1.33, -0.05, -4.17], ["Zn", 1.34, 4.0, 1.53]], "0": [["Zn", 1.51, 0.0, 1.9], ["Mg", -1.17, 1.83, -1.26], ["Mg", -1.25, -1.85, -1.19], ["Se", -2.99, 0.01, -0.21], ["Se", 3.34, 0.01, 0.33], ["Se", 0.88, -2.04, -2.69], ["Se", 0.96, 1.99, -2.76], ["Zn", -3.09, -0.02, 2.11], ["Mg", 2.94, -2.01, -1.18], ["Se", 0.99, 2.03, 3.09], ["Se", 1.04, -2.07, 3.07], ["Mg", 3.04, 1.98, -1.27], ["Se", -1.13, 3.9, 0.21], ["Se", -1.02, -3.95, 0.25], ["Zn", 0.99, -0.05, -4.14], ["Zn", 0.88, 3.98, 1.58]], "-1": [["Mg", -0.02, -1.98, 1.28], ["Mg", -0.03, 1.99, 1.28], ["Zn", -1.98, -0.01, -1.56], ["Zn", 2.01, 0.01, -1.54], ["Se", 0.0, 0.0, 3.06], ["Se", 2.15, 2.21, -0.23], ["Se", 2.18, -2.18, -0.23], ["Se", -2.14, -2.21, -0.27], ["Se", -2.19, 2.18, -0.25], ["Se", 0.01, 0.0, -3.13], ["Mg", -4.08, -2.07, 1.29], ["Mg", 4.1, -2.04, 1.36], ["Mg", 4.11, 2.06, 1.31], ["Zn", 2.04, 0.0, 4.33], ["Zn", -2.04, 0.02, 4.33], ["Mg", -4.13, 2.07, 1.33]]}}}, "notes": {"on all the methods": ["Charges from +2 to −1 were calculated, in a supercell of 48 atoms whose images lie 10.8 Å apart. There, at one mean-value k-point, away from Γ, VASP relaxed 139 defect structures with PBEsol, and then, with r²SCAN+rVV10, the best at each charge that the defect held. A relaxation stops, often at its first step in the second functional, once it is predicted to gain under 4 meV more in the first or 8 meV in the second (16 after its first step), and that gain is counted. One that runs out of steps may have up to 50 meV left. The size correction (after Kumagai and Oba) uses a static permittivity of 7.8 to 8.1 by axis. Of the structures in PBEsol, 96 began from random places, at charges of +2, +1, 0 and −1, and 14 of these came to no usable end. An earlier best structure at each such charge was also relaxed further in PBEsol, towards a tolerance of 0.2 meV. Where PBEsol left other forms near the best there, the lowest few were relaxed in r²SCAN+rVV10 too. Last, six in PBEsol began from the best structure of a nearby charge. That stage, with its finds carried to nearby charges, lowered the first supercell's own state by 0.06 eV at 0. Since the first supercell's size can decide between close structures, five more of them, at charges of +1 and −1, were relaxed in r²SCAN+rVV10 in a larger one too. For the charge −1 such a structure lies 0.18 eV (6% of HSE06's gap) below the earlier choice there, and 0.08 eV above it in the first supercell. It takes that one's place in both cells. A structure that was replaced didn't go on to the hybrids, in which it could be the lower.", "Only its likeliest places and some random ones were calculated, so a lower one may have been missed.", "A guest that takes a host atom's site, and leaves that atom between the others, can count as this defect too, but the search often misses such forms. The values aren't compared with those of the two as separate defects, which may cost less.", "At a charge of +1 it has pushed one Se so far that it may have taken that atom's site, and left that atom as the interstitial. The two may then cost less apart.", "Only the nearest neighbours are listed, so longer bonds may be left out.", "Every value leaves out spin–orbit coupling, which in r²SCAN+rVV10 narrows the host's gap by 0.12 eV (5%).", "The host was relaxed with its symmetry kept. On a coarser k-mesh that both codes took, VASP's gap with the supercell's PAW files differs from our DFT code's in HSE06 by −0.015 eV (−0.5%), and in DD-RSH-CAM by −0.023 eV (−0.6%).", "DD-RSH-CAM's share of exact exchange comes from the electronic permittivity in r²SCAN, and wasn't made self-consistent. Fitted to the screening in the random-phase approximation on r²SCAN's bands, its inverse range is 1.19 Å⁻¹.", "The search can still miss a lower structure. In 91 settled defects of a random sample, twelve further random starting structures at each charge that they held lowered the least energy at some Fermi level by over 0.1 eV in 11, in r²SCAN's first supercell. The median of those falls was 0.4 eV (17% of the gap), and the largest 1.9 eV. Counting unstable charges too, 27 of 424 states fell by over 0.1 eV. This record's search had one more round than was tested there, and how often that still misses a structure wasn't measured.", "At a charge of 0, the search's last stage replaced its earlier state, for a gain of under 0.5 eV. That earlier state could still be the lower in a larger supercell or a hybrid.", "To scale any error here, 0.1 eV is 3.4% of this crystal's gap in HSE06. The tests and other runs of ours that the methods' notes cite mostly used earlier builds of the programs."], "on r²SCAN+rVV10": ["Aligned by the mean electrostatic potential, HSE06's valence-band top lies 0.35 eV below r²SCAN+rVV10's, and its conduction-band bottom 0.18 eV above r²SCAN+rVV10's, whose gap is 2.42 eV with the supercell's settings. Unless it is said below, a deep level stays put while those edges move, so its depth changes by that edge's shift.", "With r²SCAN+rVV10, VASP also relaxed the states that are stable or nearly so in a larger supercell, of 96 atoms whose images lie 14.2 Å apart, and corrected them likewise. That changed their energies by +0.01 eV at +2, +0.09 eV at +1, +0.17 eV at 0, +0.16 eV at 0 with the electron trapped and −0.02 eV at −1. The results include those changes, while the structures are the first cell's. Any other charge takes the change of the nearest one that was repeated without a trapped carrier, or of that one's earlier structure where the larger cell chose another. Counting from the valence-band top, and with the structures that the larger cell chose, the first cell alone gave (+1/0) at 1.42 eV; (0/−1) unsettled at 1.76 eV. A still larger cell might move (0/−1) and the formation energy by up to as much again, either way.", "At the level (+1/0) the electron is localised in an antibonding orbital around one Se (one with 2 Mg and 1 Zn neighbours). Its energy is taken from the orbital that it fills, in the distorted cell with that orbital empty, since r²SCAN would spread it out, and moves with the conduction-band bottom from r²SCAN to HSE06.", "At a charge of −1, it has 2 Mg at 2.36 Å and 2 Zn at 2.53 Å. At a charge of +1, it has 2 Mg at 2.48 Å, 1 Zn at 2.57 Å and 1 Se at 2.91 Å, and one Se atom has moved 2.2 Å away from it, and two Se have formed a bond of 2.41 Å. At a charge of 0 the defect has the localised electron. 34% of its orbital is on one Se, with 40% in all on two more Se and 8% on one Cl, up to 5.8 Å away. The first Se's bond to Zn, of 2.54 Å, shortens by 0.10 Å, and its 2 bonds to Mg, of 2.57 Å, shorten by 0.03 Å. Another bond of 2.41 Å, between two Se, lengthens by 0.43 Å.", "These energies put the crystal 29 meV per atom above its competing phases of other formulas, which is within the functional's error, so it is taken as level with them, which narrows the chemical potentials' range or fixes them. From its element at 0 K, whatever else that would form, it costs 1.90 eV less.", "The search stops at a charge of +2, though the defect may have more electrons to lose. So a level may be missing, and the formation energy too high where the Fermi level is low. Runs beyond it were made, but some didn't settle or moved atoms too far out for this cell.", "These further numbers aren't settled. The distortion that traps the electron costs 0.98 eV, so that its light would peak at 0.51 eV.", "These numbers aren't settled, and are only for information. In mid-gap the formation energy came out at 2.48 eV.", "Cl₂ is taken as no richer than at 1000 K and 1 bar, and all else is at 0 K.", "The charge 0 is stable by only 0.04 eV, which is within this method's error, so it may not be stable at all. HSE06 often makes so wide a gap too narrow, by a few tenths of an eV or, in the widest, by over 2 eV, so levels may lie further from one edge or both than is given, and one just inside the true gap may be missed. The edges' error also passes into the formation energies of charged states, and of those with a shallow or localised carrier.", "The chemical potentials rest on energies at 0 K in r²SCAN+rVV10, by our DFT code, of the elements, the host and any competing phases, each relaxed within its symmetry and searched for lower magnetic states in small cells. Those phases were picked from lists of known and predicted crystals by earlier calculations and learned potentials' estimates, so one may have been missed. Unmeasured cells that seem to be only the host with a little of the guest weren't counted."], "on HSE06": ["Our DFT code then relaxed the perfect cell and five of the defect's structures in HSE06, on the same lattice but without dispersion forces. The perfect cell's atoms moved by up to 0.01 Å, which gained 0.00 eV, and the defect's structures were given the same moves beforehand. The valence-band top and the gap of 2.94 eV are HSE06's by our DFT code for the crystal's own cell, whose atoms were relaxed likewise, but on a k-mesh and with its symmetry kept. That hardly changed the gap.", "At each structure's end our DFT code searched for a lower electronic state, with the net spin free. The atoms were held in that search, so it can miss a state that is lower only once they have moved. For the states that count it found none more than 0.03 eV lower.", "With r²SCAN+rVV10, VASP also relaxed the states that are stable or nearly so in a larger supercell, of 96 atoms whose images lie 14.2 Å apart, and corrected them likewise. That changed their energies by +0.01 eV at +2, +0.09 eV at +1, +0.16 eV at 0 and −0.02 eV at −1. HSE06 wasn't run in that cell, and its energies at those charges are given the same changes. A still larger cell might move a level by up to as much again, either way. Any other charge takes the change of the nearest one that was repeated without a trapped carrier, or of that one's earlier structure where the larger cell chose another. Where its own electron is spread and not trapped, that state takes the change of the one without it.", "As the Fermi level rises through the gap, the defect's charge goes from +1 to −1. (+1/−1) lies 1.61 eV above the valence-band top and 1.33 eV below the conduction-band bottom. It takes more than one electron at once (negative U), and there the charge 0 lies 0.32 eV higher.", "Counting from the valence-band top, the study from r²SCAN+rVV10's energies, in the same gap, has (+1/0) at 1.49 eV; (0/−1) at 1.58 eV. That study's energy at a charge of 0 isn't plain r²SCAN's, whose self-interaction tends to spread a carrier. The trapped electron's energy is taken from its orbital, as calculated in the same structure without that carrier.", "At a charge of −1, it has 2 Mg at 2.36 Å and 2 Zn at 2.53 Å. At a charge of +1, it has 2 Mg at 2.47 Å, 1 Zn at 2.57 Å and 1 Se at 2.92 Å, and one Se atom has moved 2.2 Å away from it, and two Se have formed a bond of 2.38 Å.", "The defect's own relaxation in HSE06 gained 0.01 eV at +2, 0.01 eV at +1, 0.01 eV at 0 and 0.00 eV at −1. With self-interaction taken out, the study in r²SCAN traps an electron 1.45 eV from the conduction-band bottom, at a charge of 0. Methods can differ by half an eV or more on such a carrier, even on one structure.", "The following capture's numbers are only for information, and aren't settled, since one of its two states isn't counted as stable. At a charge of 0 the defect can capture an electron from the conduction-band bottom, which frees 1.65 eV. The atoms then rearrange, by 22.0 amu^½ Å in mass-weighted distance, and give 0.82 eV to phonons, so the emission peaks at 0.82 eV. Of that relaxation, 0.05 eV is the correction for the cell's size, mostly for the ions' polarisation beyond it. The motion and its forces are only those within the cell. An atom moves by 1.5 Å or more, even to the nearest copy of the final structure. By the forces that set off that motion, the phonons' mean energy is 27 meV, and so the Huang–Rhys factor is 31. That makes the band 0.35 eV wide at half its height in the cold, and 0.51 eV at 300 K. The two states' parabolas cross 0.20 eV up, which is the classical barrier to capture without light. Any error in HSE06's gap passes into these energies. This capture is at the level (0/−1), 1.30 eV above the valence-band top and 1.65 eV below the conduction-band bottom. That isn't among the levels above, since the state at a charge of 0 misses being stable by 0.32 eV where it comes nearest. In that state, with one unpaired electron and 66% of the atoms' spin on two Se, it has 1 Zn at 2.40 Å, 2 Mg at 2.57 to 2.60 Å and 1 Se at 2.87 Å, and one Se atom has moved 1.8 Å away from it.", "The search stops at a charge of +2, though the defect may have more electrons to lose. So a level may be missing where the Fermi level is low. Runs beyond it were made, but some didn't settle or moved atoms too far out for this cell.", "HSE06 often makes so wide a gap too narrow, by a few tenths of an eV or, in the widest, by over 2 eV, so levels may lie further from one edge or both than is given, and one just inside the true gap may be missed."], "on DD-RSH-CAM": ["Our DFT code then relaxed the perfect cell and five of the defect's structures in DD-RSH-CAM, on the same lattice but without dispersion forces. The perfect cell's atoms moved by up to 0.02 Å, which gained 0.04 eV, and the defect's structures were given the same moves beforehand. The valence-band top and the gap of 3.75 eV are DD-RSH-CAM's by our DFT code for the crystal's own cell, whose atoms were relaxed likewise, but on a k-mesh and with its symmetry kept. That widened the gap by 0.01 eV. DD-RSH-CAM's share of exact exchange falls from 100% at short range to 19% at long range, which is the inverse of the crystal's electronic permittivity, and is half way between at 0.4 Å.", "At each structure's end our DFT code searched for a lower electronic state, with the net spin free. The atoms were held in that search, so it can miss a state that is lower only once they have moved. For the states that count it found none more than 0.03 eV lower.", "With r²SCAN+rVV10, VASP also relaxed the states that are stable or nearly so in a larger supercell, of 96 atoms whose images lie 14.2 Å apart, and corrected them likewise. That changed their energies by +0.01 eV at +2, +0.09 eV at +1, +0.16 eV at 0 and −0.02 eV at −1. DD-RSH-CAM wasn't run in that cell, and its energies at those charges are given the same changes. A still larger cell might move a level by up to as much again, either way. Any other charge takes the change of the nearest one that was repeated without a trapped carrier, or of that one's earlier structure where the larger cell chose another. Where its own electron is spread and not trapped, that state takes the change of the one without it.", "As the Fermi level rises through the gap, the defect's charge goes from +2 to +1, then −1. (+2/+1) lies 0.13 eV above the valence-band top and 3.62 eV below the conduction-band bottom. (+1/−1) lies 1.95 eV above the valence-band top and 1.80 eV below the conduction-band bottom. It takes more than one electron at once (negative U), and there the charge 0 lies 0.42 eV higher.", "Counting from the valence-band top, the study from r²SCAN+rVV10's energies, in HSE06's gap of 2.9 eV, has (+1/0) at 1.49 eV; (0/−1) at 1.58 eV. That puts (+1/0) 1.45 eV and (0/−1) 1.37 eV below HSE06's conduction-band bottom. That study's energy at a charge of 0 isn't plain r²SCAN's, whose self-interaction tends to spread a carrier. The trapped electron's energy is taken from its orbital, as calculated in the same structure without that carrier.", "At a charge of −1, it has 2 Mg at 2.35 Å and 2 Zn at 2.52 Å. At a charge of +1, it has 2 Mg at 2.46 Å, 1 Zn at 2.56 Å and 1 Se at 2.90 Å, and one Se atom has moved 2.2 Å away from it, and two Se have formed a bond of 2.35 Å. At a charge of +2, with one unpaired electron and 54% of the atoms' spin on one Se, it has 2 Mg at 2.42 Å and 1 Zn at 2.66 Å, and one Se atom has moved 2.7 Å away from it, and two Se have formed a bond of 2.28 Å.", "The defect's own relaxation in DD-RSH-CAM gained 0.03 eV at +2, 0.02 eV at +1, 0.02 eV at 0 and 0.01 eV at −1. With self-interaction taken out, the study in r²SCAN traps an electron 1.45 eV from the conduction-band bottom, at a charge of 0. Methods can differ by half an eV or more on such a carrier, even on one structure.", "The following capture's numbers are only for information, and aren't settled, since one of its two states isn't counted as stable. At a charge of 0 the defect can capture an electron from the conduction-band bottom, which frees 2.22 eV. The atoms then rearrange, by 21.9 amu^½ Å in mass-weighted distance, and give 1.11 eV to phonons, so the emission peaks at 1.11 eV. Of that relaxation, 0.05 eV is the correction for the cell's size, mostly for the ions' polarisation beyond it. The motion and its forces are only those within the cell. An atom moves by 1.5 Å or more, even to the nearest copy of the final structure. By the forces that set off that motion, the phonons' mean energy is 24 meV, and so the Huang–Rhys factor is 46. That makes the band 0.39 eV wide at half its height in the cold, and 0.59 eV at 300 K. The two states' parabolas cross 0.28 eV up, which is the classical barrier to capture without light. Any error in DD-RSH-CAM's gap passes into these energies. This capture is at the level (0/−1), 1.53 eV above the valence-band top and 2.22 eV below the conduction-band bottom. That isn't among the levels above, since the state at a charge of 0 misses being stable by 0.42 eV where it comes nearest. In that state, with one unpaired electron and 68% of the atoms' spin on two Se, it has 1 Zn at 2.39 Å, 2 Mg at 2.56 to 2.60 Å and 1 Se at 2.85 Å, and one Se atom has moved 1.8 Å away from it, and two Se have formed a bond of 2.88 Å.", "That near the valence-band top, and at so high a charge, (+2/+1) may not lie in the gap at all, given the error of the correction for the cell's size. The search stops at a charge of +2, though the defect may have more electrons to lose. So a level may be missing where the Fermi level is low. Runs beyond it were made, but some didn't settle or moved atoms too far out for this cell.", "The search can miss holes that are trapped on separate anions, and the hybrid was given a further start for them only where its notes say so, on one choice of atoms. So a state with several holes may lie lower than any here, by some tenths of an eV or more, which would move or add levels on the valence band's side.", "At a charge of +2 it has in effect taken one Se's site in the first supercell, so the atom without a site is the host's."]}, "run_times": ["HSE06 single point, with a search for lower states, in our DFT code, 2 runs (48 to 49 atoms): 83 to 342 s each on 8 vCPUs (AMD EPYC, Intel Xeon).", "HSE06 relaxation, with a search for lower states, in our DFT code, 7 runs (48 to 49 atoms): 216 to 698 s each on 8 vCPUs (AMD EPYC, Intel Xeon).", "HSE06 band edges of the host in our DFT code, 2 runs (4 atoms): 8 s each on 16 vCPUs (AMD EPYC).", "HSE06 relaxation of the host's own cell in our DFT code (4 atoms): 27 s on 8 vCPUs (Intel Xeon).", "DD-RSH-CAM single point, with a search for lower states, in our DFT code, 2 runs (48 to 49 atoms): 128 to 357 s each on 8 vCPUs (AMD EPYC).", "DD-RSH-CAM relaxation, with a search for lower states, in our DFT code, 7 runs (48 to 49 atoms): 247 to 1,247 s each on 8 vCPUs (AMD EPYC, Intel Xeon).", "DD-RSH-CAM band edges of the host in our DFT code, 2 runs (4 atoms): 10 to 22 s each on 16 vCPUs (AMD EPYC, Intel Xeon).", "DD-RSH-CAM relaxation of the host's own cell in our DFT code (4 atoms): 16 s on 8 vCPUs (Intel Xeon).", "HSE06 single point of a reference in our DFT code (2 atoms): 5 s on 8 vCPUs (AMD EPYC).", "r²SCAN+rVV10 single point, with a search for lower states, in our DFT code, 4 runs (48 to 49 atoms): 32 to 71 s each on 8 vCPUs (AMD EPYC).", "r²SCAN+rVV10 single point of a reference in our DFT code (2 atoms): 4 s on 8 vCPUs (AMD EPYC)."]}